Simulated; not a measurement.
{"formula": "ScAlV2O6", "space_group": "P1", "property": "lattice thermal conductivity", "of": {"temperature_K": 600}, "method": {"name": "the phonons' Boltzmann equation with three-phonon, four-phonon and isotope scattering but none by spins, and wave-like tunnelling between branches, on forces from r²SCAN+U", "program": "The DFT code, phono3py 4.13 and FourPhonon 1.3, with our own scripts for the force constants", "known_error": "Our test against measurement left out runs that failed such a check."}, "notes": ["The crystal is taken as perfectly ordered, and any mixing of its elements on one kind of site, as in a solid solution, would usually lower the conductivity, and greatly if their masses differ widely.", "The forces are those of the ferromagnetic state that was calculated, at 0 K. Heat that the spins carry is left out, and so is their scattering of phonons. That scattering would lower the lattice's part, above all where the spins are disordered. In our test at 300 K, MnF₂, MnO and MnTe, and NiO and Fe₂O₃ with a U, came out at 0.7 to 1.4 times their measured conductivities, but Cr₂O₃ at 3.4 times.", "An element's sites are numbered in the order in which the structure lists them.", "Wavevectors q are in the reciprocal axes of the conventional cell.", "The remaining notes are on the crystal's structure and ground state.", "In our tests on oxides, the gap in r²SCAN with a U missed measured ones by 0.5 eV on average, and was about as often too wide as too narrow.", "r²SCAN+U can choose the wrong magnetic order, or give one to a crystal that really has none.", "With a U, an order of the d orbitals can distort a crystal far more than it really does."], "caution": "Some of these results are doubtful; see the notes after them.", "values": {"conductivity_W_per_m_K": null}, "structure": {"cell": {"a": 5.037, "b": 5.049, "c": 5.399, "alpha": 63.01, "beta": 62.3, "gamma": 60.69}, "sites": [["Sc", "1a", 0, 0, 0], ["Al", "1a", 0.5159, 0.5048, 0.4778], ["V", "1a", 0.2099, 0.1982, 0.3827], ["V", "1a", 0.718, 0.703, 0.8681], ["O", "1a", 0.1291, 0.4219, 0.6693], ["O", "1a", 0.3244, 0.9002, 0.1849], ["O", "1a", 0.4289, 0.7839, 0.6702], ["O", "1a", 0.5937, 0.3142, 0.1909], ["O", "1a", 0.7968, 0.1314, 0.6624], ["O", "1a", 0.8997, 0.5985, 0.1836]], "relaxed_in": "r²SCAN+U (U = 1 eV on V)", "starting_structure": "a calculated one from the Alexandria database"}, "ground_state": {"method": "r²SCAN+U", "program": "dft", "energy_above_hull_meV_per_atom": 51, "magnetic_order": "ferromagnetic"}, "notes_on_the_results": {"notes": ["The conductivity isn't settled, since the fitted force constants miss the cubic forces by 30.9%, where the limit is 25%. That is a failure of the fit, which in a magnet or a metal can come of the electrons changing their state as the atoms move.", "The solution itself came to 5.53 W/(m K), as a mean over directions. That and the figures below may be far off, and count as no values. The force constants were fitted to the forces in 142 randomly displaced supercells, with Born charges found by perturbation theory with PBEsol+U, on the crystal as relaxed in that, with a U of 2.4 eV on V.", "By direction, the solution came to 5.61 W/(m K) along a, 5.34 along b and 5.71 along c, and its principal values are 5.06, 5.69 and 5.84. The lowest lies 34° from the normal to a and c.", "The heat capacity is 3.75 MJ/(m³ K). In displacements as large as classical thermal motion's, the cubic forces are 21% of the harmonic ones. The strongest bonds set that figure, which says little of a loosely held atom. Over all the modes, most of which carry little heat, the phonons' widths are on average 3.5% of their frequencies. Four-phonon collisions make 5% of the scattering of those that carry the heat.", "Half of the heat is carried by phonons below 101 cm⁻¹, and nine tenths below 251, in a spectrum that reaches 712. Half is carried by free paths of over 20 nm, in modes that hold 0.58% of the heat capacity. Half is carried by phonons that are faster than 4.5 km/s, and half by those that live longer than 3.5 ps. These medians follow whichever modes still carry the heat, so more scattering can raise them.", "By frequency, in steps of 50 cm⁻¹ from zero, the shares of the heat are 15, 35, 27, 10, 4, 4 and 2%, with 4% above 350. By branch, counted from the lowest at each wavevector, the first 6 carry 22, 32, 31, 2, 2 and 2%, and the other 24 together 10%.", "These are the 8 modes with the largest shares of the heat on this mesh of 1,089 wavevectors, each with its number of equivalent wavevectors, its frequency, speed and lifetime, and their joint share: branch 3 at q = (0, 0, 1/9), ×2, 70 cm⁻¹, 8.5 km/s, 16 ps, 3.5%; branch 3 at q = (1/11, 0, 0), ×2, 68 cm⁻¹, 9.2 km/s, 13 ps, 3.1%; branch 3 at q = (0, 1/11, 0), ×2, 64 cm⁻¹, 8.7 km/s, 12 ps, 2.6%; branch 3 at q = (1/11, 1/11, 1/9), ×2, 71 cm⁻¹, 8.8 km/s, 9.7 ps, 2.2%; branch 2 at q = (1/11, 0, 1/9), ×2, 43 cm⁻¹, 4.9 km/s, 25 ps, 1.6%; branch 1 at q = (0, 1/11, 1/9), ×2, 43 cm⁻¹, 4.9 km/s, 21 ps, 1.3%; branch 1 at q = (1/11, 1/11, 0), ×2, 36 cm⁻¹, 4.7 km/s, 22 ps, 1.3%; branch 2 at q = (1/11, 1/11, 0), ×2, 39 cm⁻¹, 4.8 km/s, 20 ps, 1.3%. The modes nearest Γ also stand for the longer waves that the mesh misses, so their shares, and those of the lowest frequencies, depend on the mesh.", "It would be 5% higher without four-phonon scattering, the same with one isotope of each element, and the same by relaxation times, which treat every collision as resisting the flow. Tunnelling between modes gives 14% of it, or 0.79 W/(m K), which is left out of the shares of the heat above. Our own correction for the longest sound waves, which phono3py's mesh samples poorly, gives 13% of the conductivity. In grains of 100 nm, whose walls scatter every phonon, it is 4.35 W/(m K), or 79% as much. That includes 0.79 W/(m K) of tunnelling, which was calculated again with the walls' scattering added to the modes' widths. Of the heat in those grains, tunnelling aside, half is carried below 118 cm⁻¹ and nine tenths below 283, and the lowest three branches carry 79%. With tunnelling, the conductivity within such a grain is 4.44 W/(m K) along a, 4.23 along b and 4.48 along c. Tunnelling isn't calculated again for the mean values without four-phonon scattering and with one isotope of each element, but is held at 0.79 W/(m K).", "By the fitted force constants, the lowest optical mode at Γ is 220 cm⁻¹, with 48% of its kinetic energy on V (33% on V2 and 15% on V1) and 38% on Sc; and the lowest mode of the waves that double the cell, at q = (0, 0, 1/2), is 141 cm⁻¹, moving the atoms mostly along b, with 37% of its kinetic energy on V (32% on V1), 28% on O and 25% on Sc. A mode can be low because its atoms are heavy, so these shares needn't show which atom is held most loosely.", "A separate calculation of its harmonic spectrum, by frozen waves, found no imaginary mode at its own wavevectors.", "The remaining notes are on the crystal's structure and ground state.", "The crystal's relaxation began in space group R3 with 10 atoms in the primitive cell, and didn't keep that symmetry."]}, "run_times": {"this_property": ["Drawing of randomly displaced supercells: 4 s on 4 vCPUs (AMD EPYC).", "r²SCAN+U single point, 146 runs (spin-polarised): from 22 s (60 atoms, 2×2×2 k-mesh) to 4.5 min (100 atoms, 8 k-points) on 16 vCPUs, summing to 3.6 h.", "PBEsol+U single point, 4 runs (20 atoms, spin-polarised): from 13 s (32 k-points, light settings) to 37 s (60 k-points) on 4 vCPUs (AMD EPYC), summing to 92 s.", "PBEsol+U single point, 2 runs (spin-polarised): 15 s (10 atoms, 448 k-points) and 38 s (20 atoms, 210 k-points) on 16 vCPUs (AMD EPYC).", "PBEsol+U search for the lowest filling of the orbitals, 2 runs (20 atoms, 18 k-points, spin-polarised, light settings): 19 s to 1.8 min each on 4 vCPUs (AMD EPYC).", "PBEsol+U relaxation (20 atoms, 60 k-points, spin-polarised, 7 steps): 34 s on 16 vCPUs (AMD EPYC).", "PBEsol+U single point with band energies, 3 runs (10 atoms, 448 k-points, spin-polarised): from 14 s (bands at 15 k-points) to 24 s (bands at 263 k-points) on 16 vCPUs (AMD EPYC), summing to 55 s.", "PBEsol+U DFPT permittivity and Born charges with their ground state (10 atoms, 6×6×6 k-mesh, further k-points of its own for the field's response, spin-polarised): 2.2 min on 16 vCPUs (AMD EPYC).", "phono3py and FourPhonon, phonon Boltzmann transport with three-phonon scattering and randomly sampled four-phonon processes, after a fit of force constants to given forces (10 atoms, 1,089 three-phonon q-points): 18 min on 16 vCPUs (Intel Xeon).", "Together these used 65 vCPU-hours."]}}